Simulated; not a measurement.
{"formula": "InSiTe3", "space_group": "P-31m", "property": "infrared spectrum", "method": {"name": "r²SCAN+rVV10, from the harmonic vibrations at Γ and the Born charges, with the response to a field in r²SCAN", "program": "dft", "known_error": "In our tests of r²SCAN on 200 measured infrared and Raman lines of 41 crystals, half of the frequencies were within 1.6% and nine in ten within 7%, soft ones worst, but no intensity was compared with a measurement."}, "notes": ["By symmetry, the optical modes are 3A1g + 5Eg, seen in Raman spectra alone; 3A2u + 4Eu, seen in infrared spectra alone; and A1u + 2A2g, seen in neither.", "The lines are at their harmonic, transverse frequencies. Stability away from Γ wasn't calculated. Only some are described one by one, mostly the strongest. Intensities are areas, averaged over directions and for a mole of the formula as it's written. A relative one has the largest as 100, and is null where symmetry forbids the line. Brackets give the direction of the field that is absorbed. Only the main shares of the kinetic energy are given.", "The values leave out spin–orbit coupling.", "The remaining notes are on the crystal's structure and ground state.", "Without spin–orbit coupling, a narrow gap in r²SCAN+rVV10 of a compound of Sb, Te, Hg or Tl can be too wide as well as too narrow.", "With spin–orbit coupling a gap in r²SCAN+rVV10 is usually too narrow, so it needn't be nearer the real one than the gap without."], "values": {"infrared_active_lines": 7, "strongest_line_cm-1": 356, "its_intensity_km_per_mol": 422, "total_intensity_km_per_mol": 965, "highest_polar_longitudinal_frequency_cm-1": 364, "lines": [{"frequency_cm-1": 38, "symmetry": "A2g", "relative_intensity": null, "raman_active": false, "kinetic_energy": "Te 56%, In 44%", "motion": "turns Si₂Te₆ groups"}, {"frequency_cm-1": 74, "symmetry": "Eu (⊥ c)", "relative_intensity": 19, "raman_active": false, "kinetic_energy": "Te 65%, In 30%", "motion": "bends Si₂Te₆ groups"}, {"frequency_cm-1": 96, "symmetry": "Eu (⊥ c)", "relative_intensity": 42, "raman_active": false, "kinetic_energy": "Te 76%, In 23%", "motion": "bends Si₂Te₆ groups"}, {"frequency_cm-1": 112, "symmetry": "Eu (⊥ c)", "relative_intensity": 53, "raman_active": false, "kinetic_energy": "Te 73%, In 25%", "motion": "bends Si₂Te₆ groups"}, {"frequency_cm-1": 154, "symmetry": "A2u (∥ c)", "relative_intensity": 11, "raman_active": false, "kinetic_energy": "In 51%, Te 48%", "motion": "stretches In–Te"}, {"frequency_cm-1": 245, "symmetry": "A2u (∥ c)", "relative_intensity": 3, "raman_active": false, "kinetic_energy": "Si 67%, Te 27%", "motion": "stretches Si–Te symmetrically"}, {"frequency_cm-1": 356, "symmetry": "Eu (⊥ c)", "relative_intensity": 100, "raman_active": false, "kinetic_energy": "Si 88%", "motion": "stretches Si–Te antisymmetrically"}, {"frequency_cm-1": 488, "symmetry": "A1g", "relative_intensity": null, "raman_active": true, "kinetic_energy": "Si 99%", "motion": "stretches Si–Si"}], "all_absorbing_lines_cm-1": [74, 78, 96, 112, 154, 245, 356], "their_relative_intensities": [19, 1, 42, 53, 11, 3, 100]}, "structure": {"cell": {"a": 7.077, "c": 7.213}, "sites": [["In", "2c", "1/3", "2/3", 0], ["Si", "2e", 0, 0, 0.1602], ["Te", "6k", 0.3388, 0, 0.2626]], "relaxed_in": "r²SCAN+rVV10", "starting_structure": "a calculated one from the Materials Project"}, "ground_state": {"method": "r²SCAN+rVV10", "program": "dft", "energy_above_hull_meV_per_atom": 0, "magnetic_order": "none"}, "notes_on_the_results": {"notes": ["The Born charges, as means over directions and each element's atoms, are 3.71 for In, 1.56 for Si and −1.76 for Te."]}, "run_times": {"this_property": ["r²SCAN+rVV10 finite-difference Γ-point phonons with their ground state (10 atoms, 81 k-points): 79 s on 16 vCPUs (AMD EPYC).", "r²SCAN DFPT permittivity and Born charges with their ground state, 2 runs (10 atoms): 97 s (81 k-points, 160-point k-mesh for the field's response in a reduced basis) and 6.1 min (7×7×7 k-mesh, 10×10×10 k-mesh for the field's response in a reduced basis) on 16 vCPUs (AMD EPYC).", "Together these used 2.4 vCPU-hours."]}}